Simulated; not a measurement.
{"formula": "Nb3SiB", "space_group": "Cmcm", "property": "electric field gradients and quadrupole couplings", "method": {"name": "r²SCAN", "program": "dft", "known_error": "In our tests on 74 crystals, 83 quadrupole couplings of various elements lay typically 10% from the measured ones, and within 25% four times in five, though small ones can be far off."}, "notes": ["The gradients are for atoms at rest. Vzz is the tensor's principal value of largest size. A coupling is the size of eQVzz/h, for the isotope's tabulated quadrupole moment Q (Stone, IAEA, INDC(NDS)-0833, 2021). A site's number counts its element's sites in the structure's order."], "caution": "Some of these results are doubtful; see the notes after them.", "structure": {"cell": {"a": 3.399, "b": 10.356, "c": 8.471}, "sites": [["Nb", "4c", 0, 0.058, 0.25], ["Nb", "8f", 0, 0.3608, 0.0563], ["Si", "4c", 0, 0.7481, 0.25], ["B", "4a", 0, 0, 0]], "relaxed_in": "r²SCAN", "starting_structure": "a calculated one from the Open Quantum Materials Database"}, "values": {"sites": {"Nb1": {"Vzz_1e21_V_per_m2": -12.4, "asymmetry": 0.63, "isotope": "93Nb", "quadrupole_coupling_size_MHz": 95.6, "highest_NQR_line_MHz": 15.4}, "Nb2": {"Vzz_1e21_V_per_m2": 5.16, "asymmetry": 0.45, "isotope": "93Nb", "quadrupole_coupling_size_MHz": 39.9, "highest_NQR_line_MHz": 6.54}, "Si": {"Vzz_1e21_V_per_m2": 0.5, "asymmetry": 0.28}, "B": {"Vzz_1e21_V_per_m2": -0.28, "asymmetry": 0.61, "Vzz_axis": "towards a neighbouring Nb", "isotope": "11B", "quadrupole_coupling_size_MHz": 0.279, "highest_NQR_line_MHz": 0.148}}}, "ground_state": {"method": "r²SCAN", "program": "dft", "energy_above_hull_meV_per_atom": 105, "magnetic_order": "none"}, "notes_on_the_results": {"notes": ["By Löwdin's projections, B's p orbital along the axis of Vzz holds 0.90 electrons, and the two across it 0.87 each on average. These counts move charge from anions to cations, so they compare only between sites with like neighbours, and to about 0.03 electron. In our tests an imbalance of under 0.2 electron followed the gradient poorly.", "At Nb1, Nb2 and Si, a coarser mesh of k-points may change the gradient by up to a quarter, or by 0.04 × 10²¹ V/m² where it is small."]}, "run_times": {"this_property": ["r²SCAN single point with electric field gradients, 2 runs (10 atoms): 9 s (1,280 k-points) and 19 s (2,688 k-points) on 16 vCPUs (Intel Xeon).", "r²SCAN single point (10 atoms, 576 k-points): 33 s on 4 vCPUs (Intel Xeon).", "Together these used 9.7 vCPU-minutes."]}}